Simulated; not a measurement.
{"formula": "K3Al2(PO4)3", "space_group": "Pna2_1", "property": "effective masses", "method": {"name": "r²SCAN without spin–orbit coupling or phonons, as the bare bands' conductivity masses, averaged over each edge's carriers at 300 K", "program": "The DFT code and BoltzTraP2 26.3.1", "known_error": "We have no test on bands as narrow as its holes', whose masses depend strongly on the functional, and whose real carriers often hop as small polarons, while in our tests the electrons' masses of 12 semiconductors were 8% off HSE06's."}, "notes": ["A carrier's mass is the harmonic mean over directions.", "The distance to the next band is the least at one k-point, among the states within 0.1 eV of the edge.", "A density-of-states mass gives the effective density of states at 300 K, and can lie under the conductivity mass where a band isn't parabolic.", "Values are capped at 50 mₑ. A heavier mass is only rough, and the interpolation's noise can make it far too light.", "The remaining notes are on the crystal's structure and ground state.", "The gap in r²SCAN is typically 20 to 30% too narrow, by our tests."], "structure": {"cell": {"a": 8.653, "b": 16.926, "c": 8.468}, "sites": [["K", "4a", 0.0106, 0.0982, 0], ["K", "4a", 0.046, 0.856, 0.0261], ["K", "4a", 0.1763, 0.4914, 0.7239], ["Al", "4a", 0.13, 0.332, 0.1829], ["Al", "4a", 0.1501, 0.6607, 0.194], ["P", "4a", 0.1581, 0.2862, 0.8362], ["P", "4a", 0.2074, 0.6874, 0.8288], ["P", "4a", 0.2382, 0.9976, 0.7561], ["O", "4a", 0.0296, 0.294, 0.7095], ["O", "4a", 0.0395, 0.6614, 0.7933], ["O", "4a", 0.0785, 0.2936, 0.9993], ["O", "4a", 0.0883, 0.0297, 0.6912], ["O", "4a", 0.1278, 0.5599, 0.2254], ["O", "4a", 0.1753, 0.1326, 0.2599], ["O", "4a", 0.2099, 0.4248, 0.1535], ["O", "4a", 0.2161, 0.8454, 0.309], ["O", "4a", 0.2158, 0.1994, 0.8279], ["O", "4a", 0.2219, 0.6903, 0.011], ["O", "4a", 0.2261, 0.7743, 0.7732], ["O", "4a", 0.2349, 0.976, 0.929]], "relaxed_in": "r²SCAN", "starting_structure": "a measured one from the Crystallography Open Database"}, "values": {"electron_mass_mₑ": 0.55, "electron_masses_by_direction_mₑ": {"along c": 0.54, "along b": 0.55, "along a": 0.56}, "electron_density_of_states_mass_mₑ": 0.55, "effective_density_of_conduction_states_at_300_K_per_cm3": 1e+19, "conduction_bottom_at": "Γ", "distance_to_the_next_conduction_band_eV": 0.38, "hole_mass_mₑ": "over 50", "hole_masses_by_direction_mₑ": {"along c": "over 50", "along a": "over 50", "along b": "over 50"}, "hole_density_of_states_mass_mₑ": 22, "effective_density_of_valence_states_at_300_K_per_cm3": 2.5e+21, "valence_top_at": "Γ", "distance_to_the_next_valence_band_eV": 0.0}, "ground_state": {"method": "r²SCAN", "program": "dft", "energy_above_hull_meV_per_atom": 0, "magnetic_order": "none"}, "notes_on_the_results": {"notes": ["Holes, whose edge lies at Γ: 62 mₑ along c, 120 along a and over 14000 along b, with a harmonic mean of 120. Their density-of-states mass, with all bands and valleys, is 21.5 mₑ. Two bands meet at the edge, to within 5 meV."]}, "run_times": {"this_property": ["r²SCAN single point with band energies, 7 runs (80 atoms, 8 k-points): from 15 s (bands at 1 k-point) to 34 min (bands at 320 k-points) on 16 vCPUs, summing to 51 min.", "BoltzTraP2, band interpolation and Boltzmann transport (80 atoms, 10 bands, 238 irreducible k-points): 10 s on 4 vCPUs (AMD EPYC).", "Together these used 14 vCPU-hours."]}}